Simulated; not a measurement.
{"formula": "LaRh2Ga", "space_group": "R-3m", "property": "relaxed structure and formation energy", "method": {"name": "r²SCAN", "program": "dft", "known_error": "On alloys and other crystals with few anions or none in our tests, it missed measured formation enthalpies by 0.05 eV per atom and volumes by 1.5% on average. Its competing phases and elements may have used any of our builds. Put on one zero, their energies agreed within 0.13 meV per atom in nine of ten, but about one magnetic run in fifty ended in another state."}, "notes": ["A learned potential took the relaxation's first steps, and DFT finished it. No distortion of lower symmetry was looked for, except any that an order of spins or orbitals brings, so the crystal may be unstable against one.", "The hull is built from a list of measured and predicted phases of these elements, in the same method. Most of those were relaxed by a learned potential and then loosely by DFT, which in a few left the potential's cell as it was.", "In our tests the cohesive energies of 22 transition metals missed by 0.4 eV per atom on average, and a compound carries its elements' errors in proportion.", "The states at the Fermi level are averaged over about 0.1 eV.", "The formation energy is relative to double hcp La, fcc Rh and α-Ga.", "Our list of phases has no other structure of this formula, so none was compared."], "values": {"formation_energy_eV_per_atom": -0.767, "energy_above_hull_meV_per_atom": 101, "cohesive_energy_eV_per_atom": 5.18, "band_gap_eV": 0.0, "states_at_fermi_level_per_eV_per_atom": 0.43, "unenhanced_sommerfeld_coefficient_mJ_per_K2_per_mol_of_atoms": 1.02, "density_g_per_cm3": 8.77, "volume_Å3_per_atom": 19.63, "magnetic_order": "none", "dimensions_of_bonding": 3, "is_polar": false, "nearest_neighbours_Å": {"Rh–Ga": 2.55, "La–Rh": 3.09}, "neighbours": {"La": "8 Rh (6 at 3.09 and 2 at 3.10 Å) and 6 Ga at 3.50 Å", "Rh": "3 Ga at 2.55 Å, 3 Rh at 2.77 Å and 4 La (3 at 3.09 and 1 at 3.10 Å)", "Ga": "6 Rh at 2.55 Å and 6 La at 3.50 Å [distorted icosahedron]"}, "lowest_mixture_of_other_formulas": [{"formula": "La2Rh3Ga", "space_group": "R-3m", "share_of_atoms": 0.5, "formation_energy_eV_per_atom": -0.864, "structure_is_from": "Alexandria"}, {"formula": "LaRh3Ga2", "space_group": "P6/mmm", "share_of_atoms": 0.5, "formation_energy_eV_per_atom": -0.872, "structure_is_from": "the Materials Project"}], "energy_above_that_mixture_meV_per_atom": 101}, "structure": {"cell": {"a": 4.28, "c": 14.847}, "sites": [["La", "3a", 0, 0, 0], ["Rh", "6c", 0, 0, 0.2088], ["Ga", "3b", 0, 0, 0.5]], "relaxed_in": "r²SCAN", "before_relaxation": {"source": "a calculated one from the Alexandria database", "space_group": "R-3m", "cell": {"a": 4.318, "c": 14.751}, "sites": [["La", "3a", 0, 0, 0], ["Rh", "6c", 0, 0, 0.2111], ["Ga", "3b", 0, 0, 0.5]]}}, "notes_on_the_results": {"notes": ["No lower state came from starting with parallel spins."]}, "run_times": {"relaxation_and_ground_state": ["The learned potential PET-MAD, first guess at the structure, which DFT may not use (4 atoms): 9 s on 4 vCPUs (Intel Xeon).", "r²SCAN single point, 4 runs (4 atoms): from 6 s (448 k-points, light settings) to 15 s (128 k-points, spin-polarised) on 4 vCPUs (Intel Xeon), summing to 42 s.", "r²SCAN relaxation (4 atoms, 675 k-points, 6 steps): 26 s on 4 vCPUs (Intel Xeon).", "r²SCAN relaxation (4 atoms, 3,125 k-points, 7 steps): 31 s on 16 vCPUs (Intel Xeon).", "r²SCAN single point with band energies (4 atoms, 675 k-points, bands at 292 k-points): 17 s on 4 vCPUs (Intel Xeon).", "Together these used 15 vCPU-minutes."]}}